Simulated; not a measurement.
{"what": "The passage of one Sc atom through monolayer 1H-MoSe₂ with two Se vacancies, one in each face and as close as they can be.", "series": ["Metals through monolayer 1H-MoSe₂ with two Se vacancies, one in each face and as close as they can be (the metal changes)", "Sc through openings in monolayer 1H-MoSe₂ (the opening changes)", "Sc through sheets with two chalcogen vacancies, one in each face and as close as they can be (the sheet changes)"], "method": "Plane-wave PAW DFT in our DFT code, with a smooth cutoff about 450 eV, Gaussian smearing of 0.01 eV, a dipole correction and a search for lower electronic states at each minimum and top. Structures, and every value that names no other method, are from r²SCAN+rVV10 on Γ alone, at its own lattice constant. The values of HSE06+rVV10, rev-vdW-DF2, RPBE are single points at those structures, and not their own minima or saddles. HSE06's rVV10 has our DFT code's own fitted damping. RPBE has no dispersion. Each value under energies includes the change that r²SCAN+rVV10 gave on a Γ-centred 3×3 k-mesh. The periodic cell is neutral, with one guest, and the sheet free-standing, with no substrate, metal film or field. Energies are static, with no zero-point or thermal terms, and with collinear spin and no spin–orbit coupling.", "search": "The learned potential PET-MAD-S 1.6 proposed the structures: it dropped the atom on up to ten spots of each face (or of one, where they're alike) and put it at 16 random places in the sheet, all within 2.5 Å of the defect's middle, and relaxed 14 ways through, of which 3 had their minima relaxed in DFT. The minima and tops given here were then relaxed in r²SCAN+rVV10, with every atom free and the cell fixed, the tops by a climbing elastic band. The atom was also dropped into the widest channel in r²SCAN+rVV10 itself. The path is the lowest over all those hops, which may be joined through copies by symmetry. Hops that looked far lower than the highest weren't climbed. No path was tried on which the atom stays behind in place of one of the sheet's, so a lower route may exist. The landings and the path were chosen on the coarser k-mesh. In choosing the deepest minimum, one more within 0.15 eV of the lowest was also compared on the finer one.", "lab_check": "The barriers are unchecked, as we found no measured one for a metal's passage through a known opening. Against related measurements, mostly on supported sheets or bulk crystals, r²SCAN+rVV10 missed two of our marks. Taking a top under the free atom's energy plus 0.3 eV as passable, it gave 4 of 5 reported outcomes (3 of them inferred with DFT's help), but not the only one that was blocked, Au at bilayer silica. For K on graphene it gave a binding 46% (0.46 eV) stronger, and a height just over 7% lower, than those on graphite, against marks of 25% and 7%. It met our marks on 6 bond lengths in graphene's holes (1.2% off on average; 4 are EXAFS fits of N-doped carbon powders) and on adatoms' sites and magnetism (5 of 6 right, but not Co's site).", "known_errors": "The search can miss a lower path or minimum. A second one, with other random starts and twice the effort, moved 5 of 58 random cases' barriers by over 0.1 eV: one down by 0.4 eV (53%), and four up by 8 to 14%. Another learned potential led DFT to a barrier over 0.1 eV lower in 2 of 27 (by 4 to 5%), and to such a deeper minimum in 1 of 28 (by 7% of its binding). Cells about twice as large moved 10 barriers by 0.05 eV on average (1.5% of their mean, but 45% of the smallest), and their binding energies by up to 7%, though the cases that depend most on the k-mesh weren't among them. In 4 cases VASP, on the same structures, differed by up to 0.02 eV in the barrier (at most 8%) and up to 0.13 eV in the binding energy (29% of that one).", "definitions": "A minimum counts if the guest has pulled none of the sheet's atoms from its place and lies within 3.3 Å of the defect's axis, or else only where no other was found. A landing is the lowest such one that an atom dropped from that side relaxed into, which can lie within the sheet, or at which the proposed paths stopped at over 2.2 Å from the middle on that side, if the way from there has the same top. A barrier is the path's top over that landing, so it leaves out the energy to get away again afterwards. The binding energy is the free atom's and the empty sheet's, less that of the deepest minimum that counts, which needn't lie on the path. A height is over the sheet's middle plane, as that lies about the atom. The solid metal is hcp Sc.", "empty_sheet": {"cell": "Mo27Se52", "unstrained_lattice_constant_A": 3.304, "faces_are_alike": true, "widest_straight_channel_radius_to_the_nuclei_A": 1.78, "cell_moment_muB": {"r²SCAN+rVV10": 0.0, "HSE06+rVV10": 0.0, "rev-vdW-DF2": 0.0, "RPBE": 0.0}, "highest_filled_and_lowest_empty_level_from_the_upper_vacuum_eV": {"r²SCAN+rVV10": [-5.6, -4.43], "HSE06+rVV10": [-5.84, -4.25]}, "about": "This is the lowest form that was found from starts near the plain cut. One whose atoms have hopped to other sites could be lower.", "largest_move_as_the_opening_relaxed_A": 0.28}, "free_atom_moment_muB": {"r²SCAN+rVV10": 1.0, "HSE06+rVV10": 1.0, "rev-vdW-DF2": 1.0, "RPBE": 1.0}, "outcome": "In r²SCAN+rVV10 the opening holds the atom 2.7 eV more tightly than the perfect sheet does, so getting away costs more than passing.", "energies": {"barrier_from_above_eV": {"r²SCAN+rVV10": 2.16, "HSE06+rVV10": 1.64, "rev-vdW-DF2": 2.26, "RPBE": 2.43}, "binding_energy_eV": {"r²SCAN+rVV10": 4.68, "HSE06+rVV10": 4.64, "rev-vdW-DF2": 4.46, "RPBE": 3.78}, "top_over_the_free_atom_eV": {"r²SCAN+rVV10": -2.51, "HSE06+rVV10": -3.0, "rev-vdW-DF2": -2.2, "RPBE": -1.35}, "deepest_minimum_over_the_solid_metal_eV": {"r²SCAN+rVV10": -0.48}, "top_over_the_solid_metal_eV": {"r²SCAN+rVV10": 1.68}, "deepest_minimum_over_an_adatom_on_the_perfect_sheet_eV": {"r²SCAN+rVV10": -2.67, "HSE06+rVV10": -3.03, "rev-vdW-DF2": -2.57, "RPBE": -2.49}, "top_over_an_adatom_on_the_perfect_sheet_eV": {"r²SCAN+rVV10": -0.51, "HSE06+rVV10": -1.39, "rev-vdW-DF2": -0.31, "RPBE": -0.05}}, "agreement": {"barrier_from_above": "The 4 functionals span 0.79 eV (37% of r²SCAN+rVV10's value), and agree on the sign.", "binding_energy": "The 4 functionals span 0.90 eV (19% of r²SCAN+rVV10's value), and agree on the sign.", "top_over_the_free_atom": "The 4 functionals span 1.65 eV (66% of r²SCAN+rVV10's value), and agree on the sign."}, "rates": {"about": "log₁₀ of the passages a second of an atom at the upper landing, by Arrhenius's law with an assumed, and not calculated, attempt frequency of 10¹³ per second. It leaves out getting away on the far side, and the atom's leaving by easier ways.", "at_100_C": {"r²SCAN+rVV10": -16.2, "HSE06+rVV10": -9.1, "rev-vdW-DF2": -17.5, "RPBE": -19.8, "spread_in_decades": 10.7}, "at_400_C": {"r²SCAN+rVV10": -3.2, "HSE06+rVV10": 0.7, "rev-vdW-DF2": -3.9, "RPBE": -5.2, "spread_in_decades": 5.9}}, "landing_from_above": {"height_A": 2.08, "nearest_neighbours_A": {"Mo": [2.67, 2.76, 2.8], "Se": [2.96, 3.04, 3.08]}, "guest_hirshfeld_moment_muB": 0.35, "guest_bader_charge_e": 1.38, "largest_move_of_a_sheet_atom_A": 0.21, "cell_moment_muB": {"r²SCAN+rVV10": 1.0, "HSE06+rVV10": 1.0, "rev-vdW-DF2": 1.0, "RPBE": 1.0}, "highest_filled_and_lowest_empty_level_from_the_upper_vacuum_eV": {"r²SCAN+rVV10": [-4.79, -4.09], "HSE06+rVV10": [-5.1, -3.9]}}, "top_of_the_path": {"height_A": 0.53, "nearest_neighbours_A": {"Mo": [2.6, 2.6, 2.81, 3.27], "Se": [2.77, 3.07]}, "guest_hirshfeld_moment_muB": 0.19, "guest_bader_charge_e": 1.4, "sheet_bonds_opened": ["Mo–Mo from 2.82 to 5.02 Å", "Mo–Mo from 2.82 to 4.89 Å"], "sheet_bonds_made": ["Mo–Mo from 3.49 to 2.48 Å", "Mo–Mo from 3.49 to 2.50 Å", "Mo–Se from 4.40 to 2.63 Å", "Mo–Se from 4.40 to 2.65 Å"], "largest_move_of_a_sheet_atom_A": 1.89, "cell_moment_muB": {"r²SCAN+rVV10": 1.0, "HSE06+rVV10": 1.0, "rev-vdW-DF2": 1.0, "RPBE": 1.0}, "highest_filled_and_lowest_empty_level_from_the_upper_vacuum_eV": {"r²SCAN+rVV10": [-5.2, -4.54], "HSE06+rVV10": [-5.47, -4.41]}, "energy_of_bending_the_sheet_alone_eV": 3.48}, "path": {"about": "From above to below, in r²SCAN+rVV10, without the finer mesh. Energies count from the landing from above, and the images' include the smearing's entropy.", "steps": [{"minimum_eV": 0.0, "height_A": 2.08, "nearest_neighbours_A": {"Mo": [2.67, 2.76, 2.8], "Se": [2.96, 3.04, 3.08]}}, {"hop": "climbed", "top_eV": 2.12, "images_height_A": [2.08, 2.06, 1.84, 1.6, 1.15, 0.53, 0.0], "images_eV": [0.0, 0.12, 1.08, 1.74, 1.8, 2.12, 1.91], "images_cell_moment_muB": [1.0, 1.0, 1.0, 1.0, 1.0, 1.0, 1.0]}, {"minimum_eV": 1.91, "height_A": 0.0, "nearest_neighbours_A": {"Mo": [2.49, 2.6, 2.91, 3.07], "Se": [2.87, 2.87, 3.03, 3.03]}}, {"hop": "a copy of another by symmetry", "top_eV": 2.12, "images_height_A": [-0.0, -0.53, -1.15, -1.6, -1.84, -2.06, -2.08], "images_eV": [1.91, 2.12, 1.8, 1.74, 1.08, 0.12, 0.0], "images_cell_moment_muB": [1.0, 1.0, 1.0, 1.0, 1.0, 1.0, 1.0]}, {"minimum_eV": 0.0, "height_A": -2.08, "nearest_neighbours_A": {"Mo": [2.67, 2.76, 2.8], "Se": [2.96, 3.04, 3.08]}}], "crosses_this_far_from_the_axis_A": 1.1, "higher_paths_tops_eV": [3.3, 3.57]}, "structures": {"about": "Cartesian positions in Å, from r²SCAN+rVV10, of the guest and of 24 of the sheet's atoms about its way.", "cell": [[14.866, 8.583, 0.0], [-14.866, 8.583, 0.0], [0.0, 0.0, 17.0]], "empty": ["Mo 3.24 -1.87 0.00", "Mo 1.41 0.81 0.00", "Se 3.15 0.02 1.65", "Se 3.15 0.02 -1.65", "Mo 4.89 0.96 0.00", "Mo -1.41 0.81 0.00", "Mo -3.28 3.76 0.00", "Se -1.59 2.72 1.65", "Se -1.59 2.72 -1.65", "Mo 0.00 3.74 0.00", "Se 1.59 2.72 1.65", "Se 1.59 2.72 -1.65", "Mo 3.28 3.76 0.00", "Se 4.94 2.85 1.66", "Se 4.94 2.85 -1.66", "Mo -3.24 -1.87 0.00", "Se -1.56 -2.74 1.65", "Se -1.56 -2.74 -1.65", "Mo 1.62 -4.72 0.00", "Mo 0.00 -1.63 0.00", "Se 1.56 -2.74 1.65", "Se 1.56 -2.74 -1.65", "Se -3.15 0.02 1.65", "Se -3.15 0.02 -1.65"], "landing_from_above": ["Sc 0.18 0.18 2.05", "Mo 3.27 -1.87 -0.01", "Mo 1.57 0.90 -0.11", "Se 3.19 0.02 1.64", "Se 3.27 -0.02 -1.71", "Mo 4.92 0.96 -0.01", "Mo -1.52 0.79 -0.04", "Mo -3.27 3.75 0.01", "Se -1.57 2.70 1.66", "Se -1.59 2.75 -1.66", "Mo 0.01 3.76 -0.01", "Se 1.61 2.74 1.64", "Se 1.62 2.84 -1.71", "Mo 3.29 3.78 -0.01", "Se 4.95 2.85 1.65", "Se 4.95 2.86 -1.67", "Mo -3.29 -1.90 -0.01", "Se -1.61 -2.75 1.65", "Se -1.63 -2.78 -1.68", "Mo 1.62 -4.70 0.01", "Mo -0.07 -1.68 -0.02", "Se 1.56 -2.70 1.66", "Se 1.59 -2.75 -1.66", "Se -3.19 -0.01 1.65", "Se -3.24 -0.02 -1.69"], "top_of_the_path": ["Sc 0.71 0.76 0.56", "Mo 3.26 -1.92 0.02", "Mo 3.07 1.73 0.03", "Se 3.42 -0.08 1.75", "Se 3.44 -0.06 -1.67", "Mo 5.30 0.66 0.01", "Mo -1.82 0.60 0.00", "Mo -3.25 3.69 0.02", "Se -1.56 2.58 1.66", "Se -1.58 2.62 -1.59", "Mo -0.05 3.90 0.03", "Se 1.67 3.07 1.74", "Se 1.60 2.93 -1.61", "Mo 3.24 4.22 0.00", "Se 4.88 2.80 1.59", "Se 4.87 2.80 -1.59", "Mo -3.41 -1.97 -0.02", "Se -1.76 -2.84 1.69", "Se -1.75 -2.83 -1.72", "Mo 1.57 -4.67 0.00", "Mo -0.32 -1.80 0.00", "Se 1.46 -2.70 1.63", "Se 1.48 -2.68 -1.62", "Se -3.41 -0.13 1.72", "Se -3.38 -0.12 -1.75"]}, "run_times": ["relaxation with r²SCAN+rVV10 in our DFT code (3 atoms): 7 s on 8 vCPUs (AMD EPYC).", "starting structures, relaxed by the learned potential PET-MAD-S 1.6 (79 atoms): 41 s on 4 vCPUs (AMD EPYC).", "r²SCAN+rVV10 relaxations in our DFT code, with searches for lower electronic states, 20 runs (79 to 80 atoms): 153 to 1,756 s each on 16 vCPUs (AMD EPYC, AMD EPYC 9755, Intel Xeon).", "a search for resting places and paths, by the learned potential PET-MAD-S 1.6 (80 atoms): 1,104 s on 8 vCPUs (Intel Xeon).", "r²SCAN+rVV10 climbing elastic band in our DFT code, with a search for lower electronic states at its top, 3 runs (80 atoms): 5,223 to 19,061 s each on 16 vCPUs (Intel Xeon).", "single points in our DFT code, with searches for lower electronic states, by r²SCAN+rVV10, rev-vdW-DF2, RPBE, 5 runs (1 to 80 atoms): 42 to 2,455 s each on 16 vCPUs (AMD EPYC, AMD EPYC 9755, Intel Xeon).", "HSE06+rVV10 single point in our DFT code, started from r²SCAN+rVV10's, with searches for lower electronic states, 2 runs (80 atoms): 75 to 78 s each on one H100.", "single points in our DFT code, with searches for lower electronic states, by r²SCAN+rVV10 (79 atoms): 723 s on 16 vCPUs (Intel Xeon).", "HSE06+rVV10 single point in our DFT code, started from r²SCAN+rVV10's, with searches for lower electronic states, 2 runs (1 to 79 atoms): 17 to 49 s each on one H200.", "r²SCAN+rVV10 relaxation of the solid metal in our DFT code (2 atoms): 19 s on 8 vCPUs (AMD EPYC)."]}